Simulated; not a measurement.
{"series": "Core levels after adsorption of water and the alcohols, ROH, on bare monoclinic HfO₂(-111)", "what_changes": "the group R", "about": "These values are gathered from the members' own records, and the series may have further members that aren't given here. A pair of members is compared in the methods that have both. The methods disagree on it if two put it in opposite orders, each by more than any stated margin, and it's otherwise too close to tell if one is within that margin. Signs are counted likewise. A percentage is null where the mean size is within the margin. Agreement between methods doesn't show that they're right.", "quantities": [{"quantity": "O 1s binding energy from the clean face's vacuum level, in eV", "methods_and_checks": ["Plane-wave PAW DFT in VASP 6.6.1, as the difference of total energies with and without a core hole, corrected on a surface for the hole's periodic images. Each functional takes the same structure, which r²SCAN+rVV10 in our DFT code relaxed, mostly from a learned potential's proposal. Each element's binding energies are tied to one measured line, so the functionals' agreement on their size shows little, and it's their changes between members that test them. The runs have a frozen core, and on our test molecules r²SCAN's 2p shifts of Al, Si, P and S were on average 6 to 7% larger than all-electron PySCF's, by up to 0.6 eV, and some metals' were off by as large a share or more. A small shift whose initial- and final-state parts nearly cancel can be off by a larger one. A member with unlike atoms of an element gives the sort that its note names. Unless the quantity names an element, that atom can be of another element from one member to the next, as the one that binds comes first. Outside metals each face has its own zero, its vacuum level, so a change of binding energy between faces includes that of their potentials, and spectra wouldn't show it as it stands. Members can differ in their site and coverage, and their own records have the known errors."], "members": [{"member": "H2O", "note": "1s of O in H2O, bonded to 2 H, and to Hf of the surface; its sort is unchecked against measurements", "r²SCAN": 538.21, "HSE06": 538.2, "PBEsol": 538.17}, {"member": "MeOH", "note": "1s of O in MeOH, bonded to H and C, and to Hf of the surface; its sort is unchecked against measurements", "r²SCAN": 537.89, "HSE06": 537.88, "PBEsol": 537.94}, {"member": "EtOH", "note": "1s of O in EtOH, bonded to H and C, and to Hf of the surface; its sort is unchecked against measurements", "r²SCAN": 537.75, "HSE06": 537.74, "PBEsol": 537.81}, {"member": "iPrOH", "note": "1s of O in iPrOH, bonded to H and C, and to Hf of the surface; its sort is unchecked against measurements", "r²SCAN": 537.69, "HSE06": 537.69, "PBEsol": 537.74}], "agreement": {"margin": 0.1, "all methods": {"on_each_member's_sign": {"agree": 4, "disagree": 0}, "on_each_pair's_order": {"agree": 5, "disagree": 0, "too_close_to_tell": 1}}, "HSE06 against r²SCAN": {"on_each_member's_sign": {"agree": 4, "disagree": 0}, "on_each_pair's_order": {"agree": 5, "disagree": 0, "too_close_to_tell": 1}, "mean_difference": -0.0075, "mean_absolute_difference_as_percent_of_the_mean_size": 0.0, "mean_absolute_difference_in_changes_between_members_as_percent_of_their_mean_size": 1.8}, "PBEsol against r²SCAN": {"on_each_member's_sign": {"agree": 4, "disagree": 0}, "on_each_pair's_order": {"agree": 5, "disagree": 0, "too_close_to_tell": 1}, "mean_difference": 0.03, "mean_absolute_difference_as_percent_of_the_mean_size": 0.0, "mean_absolute_difference_in_changes_between_members_as_percent_of_their_mean_size": 17.6}}}, {"quantity": "shift of the named atom's line from the free molecule's, in eV", "methods_and_checks": ["Plane-wave PAW DFT in VASP 6.6.1, as the difference of total energies with and without a core hole, corrected on a surface for the hole's periodic images. Each functional takes the same structure, which r²SCAN+rVV10 in our DFT code relaxed, mostly from a learned potential's proposal. Each element's binding energies are tied to one measured line, so the functionals' agreement on their size shows little, and it's their changes between members that test them. The runs have a frozen core, and on our test molecules r²SCAN's 2p shifts of Al, Si, P and S were on average 6 to 7% larger than all-electron PySCF's, by up to 0.6 eV, and some metals' were off by as large a share or more. A small shift whose initial- and final-state parts nearly cancel can be off by a larger one. A member with unlike atoms of an element gives the sort that its note names. Unless the quantity names an element, that atom can be of another element from one member to the next, as the one that binds comes first. Outside metals each face has its own zero, its vacuum level, so a change of binding energy between faces includes that of their potentials, and spectra wouldn't show it as it stands. Members can differ in their site and coverage, and their own records have the known errors."], "members": [{"member": "H2O", "note": "1s of O in H2O, bonded to 2 H, and to Hf of the surface; counted from free H2O's O bonded to 2 H; its sort is unchecked against measurements", "r²SCAN": -1.69, "HSE06": -1.7, "PBEsol": -1.73}, {"member": "MeOH", "note": "1s of O in MeOH, bonded to H and C, and to Hf of the surface; counted from free MeOH's O bonded to H and C; its sort is unchecked against measurements", "r²SCAN": -1.21, "HSE06": -1.22, "PBEsol": -1.24}, {"member": "EtOH", "note": "1s of O in EtOH, bonded to H and C, and to Hf of the surface; counted from free EtOH's O bonded to H and C; its sort is unchecked against measurements", "r²SCAN": -1.01, "HSE06": -1.02, "PBEsol": -1.02}, {"member": "iPrOH", "note": "1s of O in iPrOH, bonded to H and C, and to Hf of the surface; counted from free iPrOH's O bonded to H and C; its sort is unchecked against measurements", "r²SCAN": -0.8, "HSE06": -0.81, "PBEsol": -0.82}], "agreement": {"margin": 0.1, "all methods": {"on_each_member's_sign": {"agree": 4, "disagree": 0}, "on_each_pair's_order": {"agree": 6, "disagree": 0}}, "HSE06 against r²SCAN": {"on_each_member's_sign": {"agree": 4, "disagree": 0}, "on_each_pair's_order": {"agree": 6, "disagree": 0}, "mean_difference": -0.01, "mean_absolute_difference_as_percent_of_the_mean_size": 0.8, "mean_absolute_difference_in_changes_between_members_as_percent_of_their_mean_size": 0.0}, "PBEsol against r²SCAN": {"on_each_member's_sign": {"agree": 4, "disagree": 0}, "on_each_pair's_order": {"agree": 6, "disagree": 0}, "mean_difference": -0.025, "mean_absolute_difference_as_percent_of_the_mean_size": 2.1, "mean_absolute_difference_in_changes_between_members_as_percent_of_their_mean_size": 3.5}}}, {"quantity": "shift from the substrate's own line, of a surface atom that the species has changed, in eV", "methods_and_checks": ["Plane-wave PAW DFT in VASP 6.6.1, as the difference of total energies with and without a core hole, corrected on a surface for the hole's periodic images. Each functional takes the same structure, which r²SCAN+rVV10 in our DFT code relaxed, mostly from a learned potential's proposal. Each element's binding energies are tied to one measured line, so the functionals' agreement on their size shows little, and it's their changes between members that test them. The runs have a frozen core, and on our test molecules r²SCAN's 2p shifts of Al, Si, P and S were on average 6 to 7% larger than all-electron PySCF's, by up to 0.6 eV, and some metals' were off by as large a share or more. A small shift whose initial- and final-state parts nearly cancel can be off by a larger one. A member with unlike atoms of an element gives the sort that its note names. Unless the quantity names an element, that atom can be of another element from one member to the next, as the one that binds comes first. Outside metals each face has its own zero, its vacuum level, so a change of binding energy between faces includes that of their potentials, and spectra wouldn't show it as it stands. Members can differ in their site and coverage, and their own records have the known errors."], "members": [{"member": "H2O", "note": "4f7/2 of surface Hf bonded to 6 O, and to O of the species; its sort is unchecked against measurements", "r²SCAN": 0.09, "HSE06": 0.11, "PBEsol": 0.08}, {"member": "MeOH", "note": "4f7/2 of surface Hf bonded to 6 O, and to O of the species; its sort is unchecked against measurements", "r²SCAN": 0.08, "HSE06": 0.1, "PBEsol": 0.07}, {"member": "EtOH", "note": "4f7/2 of surface Hf bonded to 6 O, and to O of the species; its sort is unchecked against measurements", "r²SCAN": 0.07, "HSE06": 0.09, "PBEsol": 0.06}, {"member": "iPrOH", "note": "4f7/2 of surface Hf bonded to 6 O, and to O of the species; its sort is unchecked against measurements", "r²SCAN": 0.06, "HSE06": 0.08, "PBEsol": 0.04}], "agreement": {"margin": 0.1, "all methods": {"on_each_member's_sign": {"agree": 0, "disagree": 0, "too_close_to_tell": 4}, "on_each_pair's_order": {"agree": 0, "disagree": 0, "too_close_to_tell": 6}}, "HSE06 against r²SCAN": {"on_each_member's_sign": {"agree": 0, "disagree": 0, "too_close_to_tell": 4}, "on_each_pair's_order": {"agree": 0, "disagree": 0, "too_close_to_tell": 6}, "mean_difference": 0.02, "mean_absolute_difference_as_percent_of_the_mean_size": null, "mean_absolute_difference_in_changes_between_members_as_percent_of_their_mean_size": null}, "PBEsol against r²SCAN": {"on_each_member's_sign": {"agree": 0, "disagree": 0, "too_close_to_tell": 4}, "on_each_pair's_order": {"agree": 0, "disagree": 0, "too_close_to_tell": 6}, "mean_difference": -0.0125, "mean_absolute_difference_as_percent_of_the_mean_size": null, "mean_absolute_difference_in_changes_between_members_as_percent_of_their_mean_size": null}}}, {"quantity": "C 1s binding energy from the clean face's vacuum level, in eV", "methods_and_checks": ["Plane-wave PAW DFT in VASP 6.6.1, as the difference of total energies with and without a core hole, corrected on a surface for the hole's periodic images. Each functional takes the same structure, which r²SCAN+rVV10 in our DFT code relaxed, mostly from a learned potential's proposal. Each element's binding energies are tied to one measured line, so the functionals' agreement on their size shows little, and it's their changes between members that test them. The runs have a frozen core, and on our test molecules r²SCAN's 2p shifts of Al, Si, P and S were on average 6 to 7% larger than all-electron PySCF's, by up to 0.6 eV, and some metals' were off by as large a share or more. A small shift whose initial- and final-state parts nearly cancel can be off by a larger one. A member with unlike atoms of an element gives the sort that its note names. Unless the quantity names an element, that atom can be of another element from one member to the next, as the one that binds comes first. Outside metals each face has its own zero, its vacuum level, so a change of binding energy between faces includes that of their potentials, and spectra wouldn't show it as it stands. Members can differ in their site and coverage, and their own records have the known errors."], "members": [{"member": "MeOH", "note": "1s of C in MeOH, bonded to 3 H and O; its sort is unchecked against measurements", "r²SCAN": 291.82, "HSE06": 291.87, "PBEsol": 291.73}, {"member": "EtOH", "note": "1s of C in EtOH, bonded to 2 H, O and C; its sort is unchecked against measurements", "r²SCAN": 291.89, "HSE06": 291.95, "PBEsol": 291.84}, {"member": "iPrOH", "note": "1s of C in iPrOH, bonded to H, O and 2 C; its sort is unchecked against measurements", "r²SCAN": 291.91, "HSE06": 291.99, "PBEsol": 291.9}], "agreement": {"margin": 0.1, "all methods": {"on_each_member's_sign": {"agree": 3, "disagree": 0}, "on_each_pair's_order": {"agree": 0, "disagree": 0, "too_close_to_tell": 3}}, "HSE06 against r²SCAN": {"on_each_member's_sign": {"agree": 3, "disagree": 0}, "on_each_pair's_order": {"agree": 0, "disagree": 0, "too_close_to_tell": 3}, "mean_difference": 0.0633, "mean_absolute_difference_as_percent_of_the_mean_size": 0.0, "mean_absolute_difference_in_changes_between_members_as_percent_of_their_mean_size": null}, "PBEsol against r²SCAN": {"on_each_member's_sign": {"agree": 3, "disagree": 0}, "on_each_pair's_order": {"agree": 0, "disagree": 0, "too_close_to_tell": 3}, "mean_difference": -0.05, "mean_absolute_difference_as_percent_of_the_mean_size": 0.0, "mean_absolute_difference_in_changes_between_members_as_percent_of_their_mean_size": null}}}]}